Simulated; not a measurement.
{"formula": "ThSiO4", "space_group": "P2_1/c", "property": "elastic stiffness", "method": {"name": "r²SCAN, from the stresses under strains of about 1% with the atoms relaxed, at 0 K", "program": "dft", "known_error": "In our tests of r²SCAN on semiconductors and insulators without moments, the bulk modulus was typically 6% from the measured one (167 crystals), and the shear modulus 4%, mostly too high (57)."}, "notes": ["The constants are the independent ones, in Voigt's notation, with x along a and y in the plane of a and b.", "The first three moduli are a polycrystal's, as Hill's means of Reuss's and Voigt's bounds, and they give the sound speeds and the Debye temperature. The hydrostatic bulk modulus is a single crystal's, in the limit of zero pressure. The minimum conductivity is Cahill's estimate of what vibrations alone would carry in the same solid fully disordered, at high temperature, and isn't the crystal's.", "An elastically stable crystal can still have unstable vibrations.", "The values leave out spin–orbit coupling.", "The remaining notes are on the crystal's structure and ground state.", "A real form can lie above another if it is made at high pressure or temperature. DFT can also misrank two forms, as r²SCAN puts rutile above anatase, and hcp Co above bcc.", "The gap in r²SCAN is typically 20 to 30% too narrow, by our tests."], "values": {"bulk_modulus_GPa": 164, "shear_modulus_GPa": 71.5, "young_modulus_GPa": 187, "poisson_ratio": 0.31, "elastically_stable": true, "elastic_constants_GPa": {"C11": 325, "C12": 97.4, "C13": 99.4, "C22": 288, "C23": 113, "C33": 257, "C44": 66.1, "C55": 60.3, "C66": 59.3, "C15": -0.4, "C25": -15.2, "C35": -13.5, "C46": -14.2}, "density_g_per_cm3": 7.21, "hydrostatic_bulk_modulus_GPa": 163, "bulk_modulus_bounds_GPa": [163, 165], "shear_modulus_bounds_GPa": [68.6, 74.5], "universal_anisotropy_index": 0.44, "bulk_over_shear_modulus": 2.29, "young_moduli_along_x_y_z_GPa": [274, 226, 199], "linear_compressibilities_along_x_y_z_per_TPa": [1.75, 2.0, 2.39], "longitudinal_sound_speed_km_per_s": 6.0, "transverse_sound_speed_km_per_s": 3.15, "mean_sound_speed_km_per_s": 3.52, "debye_temperature_K": 453, "minimum_lattice_thermal_conductivity_W_per_m_K": 1.3}, "measured": ["Measured: density 7.1 g/cm³ (huttonite).", "Measured: density 7.1 g/cm³ (huttonite (monazite group), natural mineral)."], "structure": {"cell": {"a": 6.511, "b": 6.983, "c": 8.101, "beta": 125.88}, "sites": [["Th", "4e", 0.1853, 0.1541, 0.2834], ["Si", "4e", 0.3097, 0.6622, 0.1978], ["O", "4e", 0.1076, 0.6611, 0.6118], ["O", "4e", 0.1767, 0.002, 0.7485], ["O", "4e", 0.3455, 0.6052, 0.0212], ["O", "4e", 0.3991, 0.2138, 0.12]], "relaxed_in": "r²SCAN", "starting_structure": "a measured one from the Crystallography Open Database"}, "ground_state": {"method": "r²SCAN", "program": "dft", "energy_above_hull_meV_per_atom": 13, "magnetic_order": "none"}, "notes_on_the_results": {"notes": ["The remaining notes are on the crystal's structure and ground state.", "The crystal lies 13 meV per atom above another structure of this formula, a measured one (COD 9007624) in space group I4_1/amd."]}, "run_times": {"this_property": ["r²SCAN relaxation in a fixed cell for the elastic constants, 3 runs (24 atoms, 72 k-points): from 18 s (6 steps) to 20 s (5 steps) on 16 vCPUs (AMD EPYC), summing to 57 s.", "r²SCAN relaxation in a fixed cell for the elastic constants, 6 runs (24 atoms, 72 k-points): from 33 s (2 steps) to 3.3 min (6 steps) on 4 vCPUs, summing to 13 min.", "Together these used 66 vCPU-minutes."]}}